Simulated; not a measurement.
{"formula": "WTe1.767Se0.233", "space_group": "P6_3/mmc", "property": "random alloy", "of": {"alloy": "W(Te1-xSex)2", "x": 0.117}, "method": {"name": "r²SCAN+rVV10 on a special quasirandom cell of 90 atoms, at 0 K and without the entropy of mixing; the gap is HSE06's without spin–orbit coupling, self-consistent on one k-point, plus what a dense mesh adds in the end members, and with degenerate band edges averaged", "program": "The DFT code, and icet 4.0 for the arrangement", "known_error": "In our tests on 150 semiconductors to which it gave 1 to 4 eV, HSE06 missed the measured gap by 0.3 eV on average, and was up to about 1 eV too narrow in ionic ones; in 15 alloys, mostly of tetrahedral semiconductors, its bowing was 0.2 eV off on average."}, "notes": ["The gap with spin–orbit coupling is HSE06's, less the 0.19 eV that the coupling takes from the end members' gaps in r²SCAN+rVV10, in proportion.", "The distances are means over each shared site's 3 nearest atoms.", "The formation energy is relative to bcc W, trigonal Te and trigonal Se.", "Coordinates of k are in the reciprocal axes of the conventional cell."], "structure": {"cell": {"a": 3.509, "c": 14.174}, "sites": [["W", "2c", "1/3", "2/3", 0.25], [{"Te": 0.883, "Se": 0.117}, "4f", "1/3", "2/3", 0.6241]], "relaxed_in": "r²SCAN+rVV10", "starting_structure": "one between the relaxed WTe2 and WSe2, both begun in the structure of WTe2, which is a calculated one from the Materials Project"}, "values": {"band_gap_eV": 1.28, "band_gap_with_spin_orbit_eV": 1.09, "gap_type": "indirect", "valence_top_at": "K", "conduction_bottom_at": "near k = (0.2, 0.19, 0)", "least_direct_gap_eV": 1.42, "bowing_at_this_x_eV": 0.2, "end_members_gaps_in_this_structure_eV": {"WTe2": 1.24, "WSe2": 1.53}, "mixing_energy_meV_per_atom": 7.6, "interaction_parameter_eV_per_shared_site": 0.111, "formation_energy_eV_per_atom": -0.138, "density_g_per_cm3": 9.4, "volume_Å3_per_atom": 25.19, "volume_above_vegards_law_percent": 0.5, "mean_nearest_neighbour_distances_Å": {"W–Te": 2.72, "W–Se": 2.54}}, "ground_state": {"method": "r²SCAN+rVV10", "program": "dft", "energy_above_hull_meV_per_atom": 35}, "notes_on_the_results": {"notes": ["The bowing is of the gap from K to near k = (0.2, 0.19, 0), which is 1.24 eV in WTe2 and 1.73 in WSe2.", "Among measured and predicted phases the hull is of WTe2 (Pmn2_1) and WSe2 (P6_3/mmc), and lies 27 meV per atom below the end members in this structure, from which the mixing energy is taken.", "The structure is the supercell's average, in WTe2's symmetry, and the atoms lie up to 0.24 Å from its sites. A learned potential took the relaxation's first steps, and DFT finished it."]}, "run_times": {"this_property": ["r²SCAN+rVV10 single point, 2 runs (6 atoms): 9 s (72 k-points) and 11 s (98 k-points, spin-polarised) on 4 vCPUs (AMD EPYC).", "r²SCAN+rVV10 relaxation, 2 runs (6 atoms): 14 s (363 k-points, 4 steps) and 15 s (98 k-points, 7 steps) on 4 vCPUs (AMD EPYC).", "r²SCAN+rVV10 single point with band energies, 3 runs (6 atoms, 98 k-points): from 8 s (bands at 14 k-points) to 13 s (bands at 53 k-points) on 4 vCPUs (AMD EPYC), summing to 31 s.", "r²SCAN+rVV10+SOC single point with band energies (6 atoms, 72 k-points, bands at 9 k-points): 20 s on 4 vCPUs (AMD EPYC).", "r²SCAN+rVV10+SOC single point with band energies (6 atoms, 72 k-points, with a search for the band edges over many further k-points): 5 s on 16 vCPUs (AMD EPYC).", "The learned potential PET-MAD, first guess at the structure, which DFT may not use (6 atoms): 9 s on 4 vCPUs (AMD EPYC).", "r²SCAN+rVV10 single point, 3 runs (6 atoms): from 10 s (98 k-points, spin-polarised) to 12 s (120 k-points) on 4 vCPUs (Intel Xeon), summing to 33 s.", "r²SCAN+rVV10 relaxation, 3 runs (6 atoms): from 8 s (98 k-points, 2 steps) to 15 s (98 k-points, 7 steps) on 4 vCPUs (Intel Xeon), summing to 34 s.", "r²SCAN+rVV10 relaxation (90 atoms, 2×2×2 k-mesh, 7 steps): 6.5 min on 16 vCPUs (Intel Xeon).", "r²SCAN+rVV10 single point with band energies, 4 runs (6 atoms): from 6 s (15 k-points, bands at 3 k-points) to 10 s (98 k-points, bands at 70 k-points) on 4 vCPUs (Intel Xeon), summing to 29 s.", "r²SCAN+rVV10 single point with band energies (90 atoms, 1 k-point, bands at 8 k-points): 3.1 min on 16 vCPUs (Intel Xeon).", "The learned potential PET-MAD, relaxations of the shaken end members, with the choice of their supercell (90 atoms): 34 s on 4 vCPUs (AMD EPYC).", "HSE06 single point with band energies, 4 runs (6 atoms, bands at 3 k-points): from 21 s to 29 s (both of those: 15 k-points) on 16 vCPUs (Intel Xeon), summing to 1.8 min.", "icet and the learned potential PET-MAD, search for a special quasirandom structure, and its relaxation to start DFT from (90 atoms): 54 s on 4 vCPUs (Intel Xeon).", "r²SCAN+rVV10+SOC single point with band energies, 2 runs (6 atoms, 15 k-points, bands at 3 k-points): 13 to 14 s each on 4 vCPUs (Intel Xeon).", "HSE06 single point with unfolded bands (90 atoms, 1 k-point, bands at 3 k-points): 51 min on 32 vCPUs (Intel Xeon).", "Together these used 30 vCPU-hours.", "Of these, the runs added for a random alloy's supercell (methods run: r²SCAN+rVV10, a learned potential, HSE06, r²SCAN+rVV10+SOC) used 30 vCPU-hours.", "A calculation may also rest on runs that weren't added for it.", "Its runs, timed or not, include those on its pure end members."]}}